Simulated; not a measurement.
{"formula": "ScPd5Pt6", "space_group": "Immm", "property": "Bader charges", "method": {"name": "r²SCAN, with Bader's analysis of the density", "program": "our DFT code", "known_error": "In our tests on over 100 crystals, our DFT code's and VASP's mean charges of an element differed by 0.01 e in the median, and by about 0.3 e at most, in perchlorates, where our DFT code's match a calculation with all the electrons."}, "notes": ["Sites are numbered by element in the order of the structure's list, and are given only where an element's atoms differ by 0.05 e or more.", "A Bader charge is not an oxidation state: in a salt it's usually smaller, and in an alloy it also counts how the atoms share the space.", "Our own script averages the atoms' charges, and gives any maximum of the density on a bond between two like atoms of a non-metal or metalloid to those atoms.", "Electrons between the atoms, as in an electride, count as an atom's unless the density has a maximum there.", "The values leave out spin–orbit coupling."], "structure": {"cell": {"a": 3.912, "b": 7.979, "c": 11.77}, "sites": [["Sc", "2a", 0, 0, 0], ["Pd", "2d", 0.5, 0, 0.5], ["Pd", "4i", 0, 0, 0.3345], ["Pd", "4j", 0.5, 0, 0.165], ["Pt", "4h", 0, 0.2508, 0.5], ["Pt", "8l", 0, 0.2496, 0.1665]], "relaxed_in": "r²SCAN", "starting_structure": "a calculated one from the Alexandria database"}, "values": {"mean_charges_e": {"Sc": 1.7, "Pd": 0.04, "Pt": -0.32}, "charges_of_unlike_sites_e": {"Pd1": 0.12, "Pd2": 0.11, "Pd3": -0.07, "Pt1": -0.38, "Pt2": -0.29}, "mean_basin_volumes_Å3": {"Sc": 9.0, "Pd": 14.4, "Pt": 17.1}}, "ground_state": {"method": "r²SCAN", "program": "our DFT code", "energy_above_hull_meV_per_atom": 24, "magnetic_order": "none"}, "run_times": {"this_property": ["Our DFT code, r²SCAN single point with Bader charges (12 atoms, 540 k-points): 20 s on 16 vCPUs (Intel Xeon)."]}}